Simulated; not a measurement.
{"material": "amorphous SiO₂/largely crystalline HfO₂ with an oxide layer of 50% Nb and 50% Zr", "family": "dipole layers between amorphous silica and largely crystalline hafnia", "design": {"dopant": "Nb", "codopant": "Zr", "share": 50}, "added_cations_1e14_per_cm2": {"Nb": 3.63, "Zr": 3.63}, "method": "Learned potentials made this structure. NEP89 quenched the two films, and PET-MAD relaxed them, and then, with every mass set to 25 u, melted the middle of the stack at 5000 K, held it at 3200 K for 4.5 ps, cooled it to 1400 K in 9 ps and then to 100 K, and relaxed it. r²SCAN at 500 eV (PAW, Γ point, dipole correction) then relaxed it for up to 12 steps, towards 0.12 eV/Å. Atoms tagged 0 stayed where the potentials put them, and those tagged 2 moved as one body. The undoped stacks' and crystalline oxides' values were calculated beforehand in the DFT code, with the same PAW files. A threshold shift is the vacuum step of a blank, which is the same stack with a layer of HfO₂, less this stack's.", "check_against_measurements": "This method missed its check: for six elements, differences between mean shifts were 0.32 V off, where 0.25 was allowed and predicting no change gives 0.44. That supports a large change's direction, and not its size. The other quantities are unchecked. No measured shift was compared for Nb. No measured shift was compared for Zr.", "limits": "There is no silicon channel, gate metal or fixed charge, and the layer was put at the interface by hand. The potentials have no explicit long-range electrostatics. PET-MAD's energies favour large dipoles more than r²SCAN's do, so it probably exaggerates differences between layers. The slab's free faces can set its gap. The melt's height is fixed by an assumed volume for each oxide, which the added thickness mostly repeats.", "note": "This is one small glass. Its step scatters from glass to glass by 0.6 to 1.2 V, depending on the layer, so only the mean of many is a prediction. A state's shares are as the DFT code divides it among the atoms, and another division would give other shares.", "zero_of_the_shifts": "The blank only adds HfO₂ to HfO₂, which should shift nothing, yet its vacuum step lies 0.26 ± 0.05 V from that of the stack with no layer, for an unknown cause. So the zero of these shifts is unsure by about that much, and those from the blank were mostly more negative than the measured ones. This layer's mean shift is negative from the blank and positive from the stack with no layer, so the calculation doesn't show which way it moves a threshold.", "threshold_shift_of_all_cells_V": {"mean": -0.132, "standard_error": 0.067, "cells": 126, "mean_from_the_stack_with_no_layer": 0.133}, "r2SCAN": {"vacuum_step_hafnia_less_silica_eV": -1.112, "slab_gap_eV": 3.528, "highest_filled_state_shares": {"O": 0.95, "Si": 0.0, "Hf": 0.04, "Nb": 0.0, "Zr": 0.0}, "lowest_empty_state_shares": {"O": 0.3, "Si": 0.0, "Hf": 0.05, "Nb": 0.62, "Zr": 0.03}, "threshold_shift_V": -0.311, "largest_force_left_eV_per_angstrom": 0.601, "dopants": {"Nb": {"effective_coordination_number": 4.8, "oxygen_bond_angstrom": 1.933, "share_of_its_oxygens_on_Si": 0.23, "share_of_its_oxygens_on_Hf": 0.59}, "Zr": {"effective_coordination_number": 4.94, "oxygen_bond_angstrom": 2.055, "share_of_its_oxygens_on_Si": 0.48, "share_of_its_oxygens_on_Hf": 0.33}}, "Si_O_Si_bridges": 42, "oxygens_on_one_Si": 12, "O_O_bonds": 0}, "structure_from_the_learned_potentials": {"cell_angstrom": [10.5, 10.5, 30.0], "elements": "O O Si O O O O O O Si Si O Si Si Si O O O Si O O O Si O O O Si Si O O Si O O O Si O Si O O Si O O O O O Si O Si O Si Si O O Si Si Si O O O O O Si O O O O Si Si O O O O Hf Hf O Hf O O Hf O Hf O O Hf Hf O Hf O Hf O O O O O O Hf O O O O O Hf O Hf O O Hf Hf O O Hf O O O O O O O O O Hf O O O O Hf O O Hf Hf Hf O O Hf O Hf Hf O O O O O Hf O O O O O O Nb O O O Nb Nb Zr Nb O O O O O Zr O Zr O O O O Zr", "tags": "10000100011111010100010000011110100100011101110110011100100100010010101011121212111122212122221111112211112121212221212212112212111122222222112211111111111111111111111111", "positions_angstrom": [[5.559, 4.486, 10.412], [2.27, 1.735, 8.622], [4.449, 5.534, 6.424], [8.019, 7.15, 5.431], [8.524, 3.012, 6.656], [0.348, 4.293, 10.792], [5.318, 6.712, 5.683], [0.569, 9.319, 8.872], [6.514, 10.289, 7.922], [2.822, 0.768, 9.805], [4.507, 10.136, 13.854], [5.824, 8.545, 10.036], [0.845, 6.282, 16.092], [0.199, 0.751, 11.555], [6.81, 8.898, 8.739], [1.468, 0.889, 19.034], [5.598, 1.404, 6.059], [8.32, 9.041, 9.348], [6.651, 0.181, 6.324], [6.735, 7.722, 7.629], [9.37, 0.597, 8.075], [4.744, 9.076, 12.564], [8.494, 4.187, 7.768], [1.124, 5.967, 8.547], [9.398, 8.479, 7.122], [2.342, 7.92, 7.4], [1.857, 1.486, 7.034], [9.572, 3.396, 10.408], [4.069, 1.404, 10.606], [1.695, 7.464, 15.348], [6.648, 3.95, 11.566], [7.057, 4.287, 8.469], [2.606, 5.628, 13.173], [2.818, 5.676, 6.33], [5.484, 4.293, 8.814], [3.816, 3.623, 12.147], [4.62, 2.615, 6.556], [8.17, 0.663, 5.887], [8.886, 5.684, 7.352], [5.44, 7.965, 11.52], [9.932, 9.831, 11.55], [6.776, 7.428, 12.255], [1.88, 10.378, 6.802], [4.353, 6.695, 11.673], [9.786, 1.863, 10.82], [1.072, 5.589, 10.12], [4.791, 5.529, 8.019], [3.442, 5.205, 11.862], [5.101, 6.792, 14.24], [1.972, 9.331, 8.035], [1.638, 6.504, 7.08], [8.175, 3.927, 11.052], [0.514, 1.137, 13.062], [6.499, 6.395, 13.518], [9.27, 1.555, 6.752], [6.573, 7.714, 6.009], [0.249, 6.824, 10.741], [0.367, 1.914, 6.475], [4.869, 4.063, 5.824], [6.121, 2.45, 11.898], [4.868, 2.918, 8.158], [9.285, 6.987, 6.47], [3.149, 9.836, 9.027], [6.452, 4.9, 12.842], [9.59, 3.572, 8.796], [6.321, 9.27, 5.537], [4.518, 2.151, 11.986], [9.541, 9.507, 8.378], [1.637, 0.58, 10.852], [3.066, 2.214, 6.237], [2.625, 5.316, 10.479], [0.346, 6.641, 6.079], [3.378, 1.779, 19.035], [8.442, 4.344, 20.44], [10.271, 0.479, 20.895], [3.22, 0.741, 23.031], [6.729, 0.432, 20.913], [8.47, 9.833, 22.553], [5.072, 9.54, 20.489], [6.719, 7.428, 24.566], [3.288, 7.111, 18.787], [6.75, 5.739, 20.768], [6.948, 6.882, 17.258], [6.706, 1.769, 19.359], [10.22, 5.989, 23.043], [3.216, 4.614, 24.516], [8.474, 3.324, 24.139], [3.244, 5.678, 20.919], [4.972, 8.576, 24.137], [3.311, 8.471, 20.252], [1.472, 7.105, 22.75], [4.969, 1.859, 22.746], [4.971, 7.107, 22.748], [3.218, 9.865, 24.499], [10.405, 8.524, 20.501], [8.545, 9.61, 20.455], [1.532, 6.192, 19.146], [3.034, 3.241, 20.364], [6.604, 1.102, 17.247], [8.315, 2.99, 18.764], [10.219, 7.427, 24.565], [3.22, 5.988, 23.043], [8.536, 0.544, 19.047], [10.157, 1.883, 19.231], [6.758, 8.375, 20.748], [8.524, 5.718, 18.877], [6.719, 5.991, 23.04], [0.126, 1.229, 14.941], [10.224, 2.174, 24.559], [4.986, 0.47, 19.024], [8.47, 8.578, 24.138], [5.101, 3.007, 18.954], [8.475, 4.583, 22.56], [1.474, 1.858, 22.741], [1.466, 9.83, 22.552], [6.746, 3.223, 20.806], [6.722, 9.87, 24.509], [4.975, 5.995, 18.998], [4.976, 9.831, 22.553], [10.225, 4.617, 24.517], [1.536, 9.806, 20.348], [3.22, 2.171, 24.566], [3.74, 8.027, 17.019], [10.154, 5.767, 20.864], [4.966, 4.581, 22.56], [4.97, 3.324, 24.141], [5.615, 8.619, 18.622], [6.721, 4.617, 24.511], [1.44, 4.556, 20.441], [4.934, 4.445, 20.412], [10.152, 7.038, 19.157], [10.134, 3.196, 20.761], [8.469, 7.108, 22.748], [10.222, 0.739, 23.033], [6.72, 2.177, 24.562], [1.47, 8.574, 24.137], [6.72, 0.742, 23.034], [3.223, 7.425, 24.569], [10.22, 9.868, 24.508], [8.472, 1.858, 22.746], [2.075, 5.399, 16.755], [3.258, 0.457, 20.885], [1.473, 3.323, 24.139], [1.47, 4.579, 22.558], [8.688, 1.491, 14.884], [10.379, 5.052, 15.632], [2.021, 8.331, 12.42], [8.453, 8.236, 18.951], [10.201, 2.139, 16.994], [2.202, 9.229, 16.553], [0.774, 3.662, 18.659], [4.274, 1.115, 13.224], [2.921, 2.788, 17.348], [1.394, 3.568, 16.766], [6.829, 7.046, 19.113], [8.127, 2.275, 16.561], [0.214, 8.155, 12.103], [10.228, 7.003, 17.072], [1.408, 2.728, 15.118], [3.2, 9.461, 14.596], [10.008, 7.586, 13.57], [5.597, 10.078, 15.053], [5.299, 9.962, 17.051], [1.573, 8.735, 18.324], [3.23, 7.418, 13.78], [0.693, 10.078, 15.884], [3.392, 0.144, 17.054], [7.609, 4.085, 16.2], [7.717, 6.453, 14.545], [8.385, 5.866, 16.242]]}, "structure_after_r2SCAN": {"cell_angstrom": [10.5, 10.5, 30.0], "elements": "O O Si O O O O O O Si Si O Si Si Si O O O Si O O O Si O O O Si Si O O Si O O O Si O Si O O Si O O O O O Si O Si O Si Si O O Si Si Si O O O O O Si O O O O Si Si O O O O Hf Hf O Hf O O Hf O Hf O O Hf Hf O Hf O Hf O O O O O O Hf O O O O O Hf O Hf O O Hf Hf O O Hf O O O O O O O O O Hf O O O O Hf O O Hf Hf Hf O O Hf O Hf Hf O O O O O Hf O O O O O O Nb O O O Nb Nb Zr Nb O O O O O Zr O Zr O O O O Zr", "tags": "10000100011111010100010000011110100100011101110110011100100100010010101011121212111122212122221111112211112121212221212212112212111122222222112211111111111111111111111111", "positions_angstrom": [[5.597, 4.557, 10.4], [2.27, 1.735, 8.622], [4.449, 5.534, 6.424], [8.019, 7.15, 5.431], [8.524, 3.012, 6.656], [0.367, 4.43, 10.766], [5.318, 6.712, 5.683], [0.569, 9.319, 8.872], [6.514, 10.289, 7.922], [2.824, 0.767, 9.799], [5.013, 10.317, 13.826], [5.801, 8.617, 9.979], [1.646, 6.47, 16.099], [0.358, 0.832, 11.711], [6.81, 8.898, 8.739], [2.469, 1.323, 19.001], [5.598, 1.404, 6.059], [8.324, 9.042, 9.356], [6.651, 0.181, 6.324], [6.735, 7.722, 7.629], [9.37, 0.597, 8.075], [5.127, 9.178, 12.55], [8.494, 4.187, 7.768], [1.124, 5.967, 8.547], [9.398, 8.479, 7.122], [2.342, 7.92, 7.4], [1.857, 1.486, 7.034], [9.652, 3.441, 10.415], [4.03, 1.462, 10.614], [2.378, 7.677, 15.3], [6.717, 3.98, 11.504], [7.057, 4.287, 8.469], [2.798, 5.822, 13.192], [2.818, 5.676, 6.33], [5.484, 4.293, 8.814], [3.902, 3.714, 12.139], [4.62, 2.615, 6.556], [8.17, 0.663, 5.887], [8.886, 5.684, 7.352], [5.609, 8.01, 11.454], [10.067, 9.907, 11.907], [6.951, 7.336, 12.009], [1.88, 10.378, 6.802], [4.448, 6.83, 11.627], [9.938, 1.956, 10.974], [1.147, 5.714, 10.157], [4.791, 5.529, 8.019], [3.538, 5.31, 11.871], [5.423, 6.876, 14.159], [1.972, 9.331, 8.035], [1.638, 6.504, 7.08], [8.246, 3.974, 11.025], [0.953, 1.271, 13.112], [6.744, 6.402, 13.369], [9.27, 1.555, 6.752], [6.573, 7.714, 6.009], [0.472, 6.97, 10.935], [0.367, 1.914, 6.475], [4.869, 4.063, 5.824], [6.183, 2.474, 11.75], [4.868, 2.918, 8.158], [9.285, 6.987, 6.47], [3.149, 9.836, 9.027], [6.544, 4.879, 12.817], [9.59, 3.572, 8.796], [6.321, 9.27, 5.537], [4.58, 2.23, 11.942], [9.541, 9.507, 8.378], [1.626, 0.491, 10.798], [3.066, 2.214, 6.237], [2.699, 5.395, 10.497], [0.346, 6.641, 6.079], [4.222, 2.57, 19.216], [9.438, 5.07, 20.441], [11.255, 1.165, 20.877], [4.235, 1.442, 23.006], [7.675, 1.156, 20.851], [9.485, 10.534, 22.528], [6.06, 10.3, 20.371], [7.734, 8.129, 24.541], [4.15, 7.625, 19.014], [7.75, 6.443, 20.816], [8.105, 7.576, 17.084], [7.659, 2.507, 19.304], [11.235, 6.69, 23.018], [4.231, 5.315, 24.491], [9.488, 4.025, 24.114], [4.25, 6.435, 20.853], [5.986, 9.276, 24.112], [4.338, 9.193, 20.255], [2.486, 7.806, 22.725], [5.984, 2.56, 22.721], [5.985, 7.808, 22.723], [4.233, 10.566, 24.474], [11.33, 9.183, 20.581], [9.516, 10.272, 20.407], [2.456, 6.541, 19.03], [4.162, 3.957, 20.668], [7.59, 1.984, 17.178], [9.374, 3.693, 18.739], [11.233, 8.128, 24.54], [4.235, 6.689, 23.018], [9.491, 1.228, 19.024], [11.191, 2.446, 19.24], [7.701, 9.09, 20.543], [9.446, 6.466, 18.986], [7.734, 6.692, 23.015], [0.952, 1.485, 15.034], [11.239, 2.875, 24.534], [5.874, 1.265, 18.909], [9.485, 9.279, 24.113], [6.023, 3.771, 18.987], [9.49, 5.284, 22.535], [2.489, 2.559, 22.716], [2.48, 10.531, 22.527], [7.765, 3.919, 20.764], [7.737, 10.571, 24.484], [6.045, 6.77, 18.998], [5.99, 10.532, 22.528], [11.24, 5.318, 24.492], [2.512, 10.365, 20.356], [4.235, 2.872, 24.541], [4.238, 8.027, 17.098], [11.199, 6.442, 20.861], [5.981, 5.282, 22.535], [5.984, 4.025, 24.116], [6.635, 9.443, 18.32], [7.736, 5.318, 24.486], [2.423, 5.1, 20.451], [6.018, 5.194, 20.426], [11.175, 7.723, 19.137], [11.177, 3.908, 20.65], [9.484, 7.808, 22.724], [11.237, 1.44, 23.008], [7.735, 2.878, 24.537], [2.485, 9.275, 24.112], [7.735, 1.443, 23.009], [4.238, 8.126, 24.544], [11.234, 10.569, 24.483], [9.486, 2.559, 22.721], [2.908, 5.526, 16.565], [4.261, 1.174, 20.87], [2.488, 4.024, 24.114], [2.485, 5.28, 22.533], [9.59, 2.052, 15.052], [11.075, 5.415, 15.503], [2.16, 8.597, 12.527], [9.514, 8.952, 18.855], [11.284, 2.66, 17.049], [3.041, 9.429, 16.58], [2.39, 3.791, 18.776], [4.474, 1.204, 13.193], [4.162, 2.938, 17.149], [2.584, 3.67, 16.679], [7.876, 7.742, 18.91], [9.176, 3.162, 16.601], [0.402, 8.243, 12.381], [11.165, 7.328, 17.09], [2.386, 2.876, 15.024], [3.823, 9.562, 14.633], [10.403, 7.733, 14.047], [6.218, 10.514, 14.891], [6.302, 10.86, 16.94], [2.395, 9.117, 18.532], [3.625, 7.609, 13.698], [1.45, 10.344, 16.042], [4.272, 0.249, 16.95], [8.51, 4.872, 16.123], [8.055, 6.593, 14.194], [9.302, 6.604, 15.694]]}, "run_times": ["melt and quench of 2 cells with the learned potential PET-MAD, 64 runs (170 atoms): 2,002 to 7,638 s each on 4 vCPUs (AMD EPYC, Intel Xeon).", "r²SCAN relaxation, 128 runs (170 atoms): 120 to 1,322 s each on 16 vCPUs (AMD EPYC, Intel Xeon).", "HSE06 single point, 4 runs (170 atoms): 693 to 792 s each on 16 vCPUs (AMD EPYC)."]}